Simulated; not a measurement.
{"formula": "LaSnSi", "space_group": "Cmcm", "property": "Mössbauer parameters", "of": {"nucleus": "119Sn"}, "method": {"name": "r²SCAN", "program": "dft", "known_error": "In our tests its isomer shifts missed 27 measured ones by 0.12 mm/s on average, and its splittings were typically a quarter off, and too large for tin(II)."}, "notes": ["The parameters are for atoms at rest. Velocities are for the γ ray of 23.87 keV. The splitting has the sign of eQVzz, for the excited level's tabulated quadrupole moment Q of −132 mb (Stone, IAEA, INDC(NDS)-0833, 2021).", "The isomer shift is against CaSnO₃ or SnO₂, from the density at the nucleus by a straight line that is fitted to the measured shifts of 27 sites. How well it ranks similar crystals hasn't been tested.", "Spin–orbit coupling is left out, which can move the gradients at and beside Sn. In our tests it moved some heavy elements' by next to nothing, and Bi's in Bi₂Se₃ by over half."], "values": {"sites": {"Sn": {"isomer_shift_mm_per_s": 2.23, "quadrupole_splitting_mm_per_s": 1.78, "Vzz_1e21_V_per_m2": -20.6, "asymmetry": 0.51, "Vzz_axis": "along b"}}}, "structure": {"cell": {"a": 4.319, "b": 18.784, "c": 3.993}, "sites": [["La", "4c", 0, 0.0973, 0.25], ["Sn", "4c", 0, 0.7345, 0.25], ["Si", "4c", 0, 0.4641, 0.25]], "relaxed_in": "r²SCAN", "starting_structure": "a calculated one from the Alexandria database"}, "ground_state": {"method": "r²SCAN", "program": "dft", "energy_above_hull_meV_per_atom": 67, "magnetic_order": "none"}, "notes_on_the_results": {"notes": ["By Löwdin's projections, Sn's valence shell holds 1.45 s and 2.68 p electrons, of which the p orbital along the axis of Vzz holds 1.10 electrons, and the two across it 0.79 each on average. These counts move charge from anions to cations, so they compare only between sites with like neighbours, and to about 0.03 electron. In our tests such counts followed large changes of a gradient, but not always those of about 10%. In a few test crystals an s electron was worth about +3.6 mm/s of shift, and a p electron −0.4."]}, "run_times": {"this_property": ["r²SCAN single point with electric field gradients, 2 runs (6 atoms): 16 s (1,200 k-points) and 25 s (2,720 k-points) on 16 vCPUs (Intel Xeon).", "r²SCAN single point (6 atoms, 576 k-points): 22 s on 4 vCPUs (Intel Xeon).", "Together these used 12 vCPU-minutes."]}}